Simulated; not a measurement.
{"film": "amorphous In–Ga–Zn oxide (In:Ga:Zn = 1:1:4)", "defect": "an oxygen vacancy", "series": "Oxygen vacancies in amorphous In–Ga–Zn oxide (In:Ga:Zn = 1:1:4), from site to site", "method": "Plane-wave PAW DFT in our DFT code, at the one k-point (¼, ¼, ¼) and at the film's own fixed lattice. r²SCAN found the structures, with the middle of a smooth cutoff at 330 eV in the searches and then at 540 eV. HSE06, DD-PBE0 and HISS are single points at those structures, at 510 eV. DD-PBE0 has 1/ε∞ = 0.272 of exact exchange, by the film's calculated ε∞, and HISS is a double range-separated hybrid. An even number of electrons was relaxed without spin, and then tested for a lower magnetic state in r²SCAN, but in the hybrids only at saddles with a narrow gap. \"HSE06, relaxed\" is no single point, but has each structure converged again in HSE06. At each charge DFT relaxed starting structures about the site, and for a full shell that stayed there a learned potential proposed more. The lowest form at the site was taken, which needn't be the lowest in the cell. Where hops were searched, it then settled, step by step, into any lower minimum that it reaches with its electrons kept, either over less than 0.2 eV or, if that minimum is no hop away, by a way no higher than its lowest hop. Values are for the settled form unless they say otherwise. A vacancy lies at that O site of the perfect film which is left over when all O are matched to those by the least movement, so it can move while trapped electrons stay on some of the same metals. An ionised one often settles at another site, and its main level then includes that move. Annealing, which wasn't done, would let an ionised one find lower sites and the glass close up further about it, and so raise its levels. A formation energy has the Fermi level at the conduction edge, counts O from ½O₂ and H from ½H₂ at rest, and has Kumagai and Oba's correction for a charge's images. A level (q/q′) is the Fermi level at which those charges tie. Levels are counted from the same method's conduction edge in the perfect cell, with its atoms at rest, so a negative one is in the gap and a positive one in the band. That edge is at Γ, from a 2×2×2 mesh. Electrons that spread over more than a quarter of the atoms are the band's, and give no value. Atoms' shares and charges, lengths and harmonic wavenumbers are r²SCAN's. A free energy adds the ideal gas and three modes for each atom that comes or goes, and no other change in the film's vibrations or edges. To see whether the glass itself had relaxed, each full shell's form was undone, with any missing O put back in the best of up to 25 holes. A form one hop away wasn't, and may include such a gain. It's the end of one of the lowest few hops, and others may end lower. In, Ga and Zn count as bonded to O within 2.65, 2.35 and 2.5 Å, and to H within 2.45, 2.2 and 2.25. A bond to O is broken or made if it passes that by 0.15 Å on both sides. Coordinates are in Å from the O, the vacant site, the H or the middle of two H.", "film's_making": "The film is modelled by 6 cubic, periodic and stoichiometric cells of 156 atoms, with no surface and no hydrogen of their own. A learned potential cooled each from a melt, at 10 K/ps from 1,900 to 700 K, at no pressure. 2 more of this film's cells were dropped for beginning to crystallise. r²SCAN relaxed the cells to zero pressure, though a cube keeps a shear stress of about 1 GPa, and aged them: it put a vacancy (neutral, and +2) or a proton at each O, or a hydride beside each metal atom, relaxed, undid that and relaxed again, and kept any form that was over 0.04 eV lower with no O–O or metal–metal bond. A wider search can still find lower ones. A sputtered or ALD film isn't made so, and its structure may differ.", "known_errors": "At 34 sites r²SCAN's search was repeated with twice the effort and another seed. Of their 60 forms, 49 kept their energy within 0.05 eV. Seven came out lower, by up to 0.4 eV (about 30% of r²SCAN's gap), and four higher, by up to 0.75. Forms in five compositions were relaxed again in cells eight times as large, in r²SCAN at the lower cutoff and with no new search. Some bare vacancies then gave their electrons to the band, and fell by 0.4 to 1.5 eV (30% of r²SCAN's gap or more), so the small cell can hold forms that a film wouldn't. They were all three neutral ones whose filled level lay within 0.3 eV of the conduction edge, three of 13 from there to 0.7, and seven of nine at +1 within 0.6, but none of 13 deeper forms. With electrons kept at the defect, 39 levels moved by 0.05 eV (root mean square; 4% of that gap), and 81 formation energies by 0.06, but 20 others, in which more than five atoms move over 0.5 Å, by 0.18 (15%). At the same structures, 16 r²SCAN levels differed in VASP by 0.04 eV, and 40 formation energies by 0.07 (root mean squares; 3 and 5% of the gap). From each method's conduction edge, 29 levels lay on average 0.57 eV higher in r²SCAN than in the RPA with G₀W₀'s edge, and 0.40 higher in HSE06 (19 and 14% of G₀W₀'s gap). DD-PBE0's and HISS's differed from the RPA's by 2 and 5% of it (root mean squares), though their gaps are 17% wider. Where the ionised vacancy barely stays at its site, how far it settles depends on the search. ", "lab_check": "We found no measured thermodynamic level or formation energy of this defect in an amorphous film, so those and their trends with composition are unchecked. In crystalline ZnO, each method makes the vacancy deep, with no stable +1 charge, as is observed. Its filled level's depth there was 32% (1.0 eV) less than its absorption peak's energy in HSE06, which misses our bar of 0.8 eV, and 9 to 11% less in DD-PBE0 and HISS. With no bar set, 53 neutral vacancies' filled levels in amorphous InGaZnO₄ were compared with the mean optical depths of states in two sorts of transistor, which were put down to vacancies only by comparison with DFT. On average HSE06's were 17 and 31% too shallow, DD-PBE0's 36 and 13% too deep, and HISS's within 15%. HSE06's gap of amorphous InGaZnO₄ is 21% under measured ones, and DD-PBE0's and HISS's are 8 to 9% over.", "cell": {"atoms": "In12 Ga12 Zn48 O84", "side_Å": 12.55, "film's_density_g/cm³": 5.7}, "site": "cell 5, site 107 (InGaZn2), an O that was chosen at random, apart from its cell's others", "that_O_in_the_perfect_film": {"its_metals_(and_how_many_O_each_has)": "Ga at 1.84 Å (4 O), Zn at 1.99 Å (4 O), In at 2.18 Å (5 O), Zn at 2.25 Å (5 O)", "Bader_charge_e": -1.3, "electron's_potential_energy_over_the_mean_at_O_eV": -0.24, "atoms_within_3.5_Å_xyz": "O 0.00 0.00 0.00; Ga -0.35 1.80 -0.13; Zn 0.18 -0.40 1.94; In -0.92 -1.31 -1.48; Zn 2.16 -0.56 -0.21; O 0.95 -2.27 -1.07; O 2.13 -0.80 1.76; O -2.18 2.05 -0.10; O 2.61 1.21 -0.91; O 0.00 2.42 -1.86; O -0.59 -2.29 1.97; O 0.45 2.83 1.20; O -2.83 -0.48 -1.24; O -2.76 -0.15 1.75; Ga -3.23 0.58 0.16; O -0.58 -0.43 -3.30; O -0.58 0.76 3.26"}, "cell's_gap_eV": {"r²SCAN": 1.16, "HSE06": 2.33, "DD-PBE0": 3.24, "HISS": 3.21, "HSE06, relaxed": 2.36}, "calculated_static_permittivity_in_the_correction": 12.2, "charges": [{"charge": "+2", "starting_structures": "29, of which 3 went to another place or bonding", "film's_change": {"furthest_move": "Zn by 1.64 Å", "move_over_0.5_Å": "3 Zn, 1 Ga, 4 O and 1 In", "bonds_broken": "1 In–O and 4 Zn–O", "bonds_made": "2 Ga–O and 4 Zn–O"}, "atoms_within_3.5_Å_xyz": "Zn 2.46 -0.67 -0.22; O 0.89 -2.22 -0.96; In -0.98 -1.71 -1.73; Ga -0.45 2.70 0.07; O -2.05 1.90 0.29; Zn 1.21 0.77 2.46; O 0.06 2.40 -1.67; O -2.66 -0.75 -1.07; O 2.35 -0.61 1.74; O 2.73 1.14 -0.83; O 0.70 2.65 1.55; Ga -3.13 0.50 0.13; O -0.70 -2.41 1.95; O -0.57 -0.54 -3.32; O -0.60 0.88 3.24", "formation_energy_eV": {"r²SCAN": 4.0, "HSE06": 4.26, "DD-PBE0": 5.08, "HISS": 5.3, "HSE06, relaxed": 4.27}, "of_which_the_images'_correction_in_r²SCAN_eV": 0.39, "a_lower_form_one_hop_away": {"hop": "the vacancy moves", "barrier_in_r²SCAN_eV": 0.65, "formation_energy_eV": {"r²SCAN": 3.54, "HSE06": 3.77, "DD-PBE0": 4.59, "HISS": 4.68, "HSE06, relaxed": 3.82}}}, {"charge": "+1", "starting_structures": "5, of which 2 gave electrons to the conduction band", "trapped_electrons": {"of_the_highest_filled_level": "Ga with 3 O has 25% (and gains 0.51 e), Zn with 3 O has 13% (and gains 0.16 e)", "closest_of_those_metals": "Ga–Zn at 2.87 Å, against 3.07 in the perfect film"}, "film's_change": {"furthest_move": "Zn by 0.33 Å"}, "trapped_electrons'_Kohn–Sham_level_eV": {"r²SCAN": -0.93, "HSE06": -1.64, "DD-PBE0": -2.49, "HISS": -2.29, "HSE06, relaxed": -1.55}, "formation_energy_eV": {"r²SCAN": 4.5, "HSE06": 4.62, "DD-PBE0": 5.07, "HISS": 5.38, "HSE06, relaxed": 4.63}, "of_which_the_images'_correction_in_r²SCAN_eV": 0.13}, {"charge": "0", "starting_structures": "35", "trapped_electrons": {"of_the_highest_filled_level": "Ga with 3 O has 17% (and gains 0.73 e), Zn with 3 O has 12% (and gains 0.29 e), In with 4 O has 6% (and gains 0.22 e)", "closest_of_those_metals": "Ga–Zn at 2.57 Å, against 3.07 in the perfect film"}, "film's_change": {"furthest_move": "Zn by 0.32 Å"}, "atoms_within_3.5_Å_xyz": "Ga -0.32 1.54 -0.04; Zn 0.14 -0.30 1.71; In -0.93 -1.26 -1.45; O 0.98 -2.14 -1.01; Zn 2.47 -0.66 -0.17; O 2.09 -0.78 1.73; O 0.00 2.27 -1.78; O -2.14 2.03 -0.07; O 2.64 1.14 -0.87; O -0.59 -2.22 1.94; O 0.43 2.84 1.17; O -2.84 -0.47 -1.22; Ga -3.26 0.61 0.17; O -2.84 -0.15 1.76; O -0.57 0.73 3.22; O -0.59 -0.44 -3.30", "trapped_electrons'_Kohn–Sham_level_eV": {"r²SCAN": -0.88, "HSE06": -1.57, "DD-PBE0": -2.4, "HISS": -2.12, "HSE06, relaxed": -1.55}, "formation_energy_eV": {"r²SCAN": 4.0, "HSE06": 3.84, "DD-PBE0": 3.91, "HISS": 4.35, "HSE06, relaxed": 3.84}, "a_lower_form_one_hop_away": {"hop": "the vacancy moves", "barrier_in_r²SCAN_eV": 1.33, "formation_energy_eV": {"r²SCAN": 3.52, "HSE06": 3.38, "DD-PBE0": 3.44, "HISS": 3.85, "HSE06, relaxed": 3.37}}}], "level_(+2/0)_from_the_conduction_edge_eV": {"r²SCAN": 0.0, "HSE06": -0.21, "DD-PBE0": -0.58, "HISS": -0.48, "HSE06, relaxed": -0.22}, "that_level_with_the_lower_forms_one_hop_away_eV": {"r²SCAN": -0.01, "HSE06": -0.2, "DD-PBE0": -0.57, "HISS": -0.42, "HSE06, relaxed": -0.23}, "stable_charge_at_the_conduction_edge,_before_any_hop": {"r²SCAN": "0", "HSE06": "0", "DD-PBE0": "0", "HISS": "0", "HSE06, relaxed": "0"}, "those_methods_agree_on_it": true, "levels_with_every_charge_at_the_chosen_site_eV": {"(+2/+1)": {"r²SCAN": 0.51, "HSE06": 0.36, "DD-PBE0": -0.01, "HISS": 0.08, "HSE06, relaxed": 0.36}, "(+1/0)": {"r²SCAN": -0.51, "HSE06": -0.78, "DD-PBE0": -1.16, "HISS": -1.04, "HSE06, relaxed": -0.8}}, "correlation_energy_U_there,_the_second_electron's_level_less_the_first's_eV": {"r²SCAN": -1.02, "HSE06": -1.14, "DD-PBE0": -1.14, "HISS": -1.12, "HSE06, relaxed": -1.16}, "notes": ["At charge +1, a start whose electron spread over a fifth to a quarter of the atoms lay 0.4 eV lower in the search. It was counted as the band's, though a hybrid may hold it."], "note_on_the_runs": "A run of rough relaxations has up to four, with the time of all and the steps of the longest.", "run_times": ["rough r²SCAN relaxations of a search, in our DFT code, 35 runs (155 to 156 atoms): 44 to 709 s each on 8 vCPUs (AMD EPYC).", "relaxations with a learned potential, and not DFT, 2 runs (155 atoms): 5 to 6 s each on one shared H100.", "r²SCAN relaxation and single point, in our DFT code, 3 runs (155 atoms): 205 to 541 s each on 8 vCPUs (AMD EPYC).", "single points in HSE06, DD-PBE0, HISS, with the search for lower states, in our DFT code, 4 runs (155 to 156 atoms): 47 to 142 s each on one H200.", "HSE06 relaxation and single point, in our DFT code, 4 runs (155 to 156 atoms): 18 to 57 s each on one H200.", "rough r²SCAN relaxations of a search, in our DFT code, 3 runs (155 atoms): 162 to 319 s each on 4 vCPUs (AMD EPYC, Intel Xeon).", "the molecule O₂ in each method, in our DFT code (2 atoms): 50 s on one H200.", "r²SCAN force constants by finite differences, in our DFT code (156 atoms): 258 s on 8 vCPUs (AMD EPYC).", "r²SCAN relaxation and single point, in our DFT code (156 atoms): 14 s on one H200.", "single points in r²SCAN, HSE06, DD-PBE0, HISS, with the search for lower states, in our DFT code (156 atoms): 105 s on one H200.", "single points in HSE06, with the search for lower states, in our DFT code (156 atoms): 33 s on one H200."]}